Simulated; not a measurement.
{"formula": "Ba2Sb2Te", "space_group": "I4/mmm", "property": "Bader charges", "method": {"name": "r²SCAN+rVV10, with Bader's analysis of the density", "program": "our DFT code", "known_error": "In our tests on over 100 crystals, our DFT code's and VASP's mean charges of an element differed by 0.01 e in the median, and by about 0.3 e at most, in perchlorates, where our DFT code's match a calculation with all the electrons."}, "notes": ["A Bader charge is not an oxidation state: in a salt it's usually smaller, and in an alloy it also counts how the atoms share the space.", "Our own script averages the atoms' charges, and gives any maximum of the density on a bond between two like atoms of a non-metal or metalloid to those atoms.", "Electrons between the atoms, as in an electride, count as an atom's unless the density has a maximum there.", "The values leave out spin–orbit coupling."], "values": {"mean_charges_e": {"Ba": 1.3, "Sb": -0.61, "Te": -1.4}, "mean_basin_volumes_Å3": {"Ba": 29.0, "Sb": 36.9, "Te": 50.4}}, "structure": {"cell": {"a": 4.397, "c": 18.845}, "sites": [["Ba", "4e", 0, 0, 0.3986], ["Sb", "4d", 0, 0.5, 0.25], ["Te", "2a", 0, 0, 0]], "relaxed_in": "r²SCAN+rVV10", "starting_structure": "a calculated one from the Alexandria database"}, "ground_state": {"method": "r²SCAN+rVV10", "program": "our DFT code", "energy_above_hull_meV_per_atom": 64, "magnetic_order": "none"}, "run_times": {"this_property": ["Our DFT code, r²SCAN+rVV10 single point with Bader charges (5 atoms, 512 k-points): 18 s on 4 vCPUs (AMD EPYC)."]}}